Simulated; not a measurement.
{"property": "binding energies and charge levels of a defect pair", "host": "α-Al₂O₃", "formula": "Al2O3", "space_group": "R-3c", "defect": "C on a site of Al next to Ca on a site of Al", "symbol": "C_Al–Ca_Al", "method": "The defects' values and the gaps are calculated by DFT, and not measured. The main ones are the hybrid HSE06's, with PBE0's and r²SCAN's beside them where those were obtained. The program is the DFT code, a plane-wave PAW code, at 420 eV, with one mean-value k-point in each supercell. In every functional the cell is held at r²SCAN's lattice, and the host's sites and the distances between them are r²SCAN's. At each charge r²SCAN relaxed many starts in the small cell (sites, bonds made or broken, spins and random moves), and the best of those in the main cell. HSE06 then relaxed the best few at the charges that might be stable, with further starts where a carrier might settle on one atom. PBE0, whose gap is wider, relaxed HSE06's lowest states again. Charged cells have Kumagai and Oba's correction (Phys. Rev. B 89, 195205), by our own code, with the static permittivity. Band edges are the perfect crystal's in the same functional, a hybrid's from a coarse mesh plus r²SCAN's change to a fine one, and they aren't shifted to the measured gap. As a check of the size, r²SCAN's lowest structures were relaxed again in the large cell. There is no spin–orbit coupling, dispersion term or vibrational energy. Each run's spin is collinear and fixed. Open shells with no net spin were tried only on dangling bonds in a covalent crystal, or where some moments had turned over by themselves. Holes on separate anions were mostly tried only with parallel spins, so their net spin is undecided.", "known_error": "Against 60 measured levels of pairs, most of them in Si and none a deep one in an oxide, this method's HSE06 missed by 0.09 eV on average and by at most 0.42, so close levels or spins may be in the wrong order, and 14 of the 60 came out metastable or at or beyond a band's edge. Against 18 measured binding energies HSE06 missed by 0.21 eV on average and by at most 0.74, nearly always binding too strongly. Other functionals' values weren't checked against measurements. Levels in wide-gap oxides and nitrides are probably less sure, since they move with the share of exact exchange. The large cell moved about 95% of r²SCAN's levels and bindings by 0.09 eV or less, though it tends to move a layered host's further. Searching 61 defects again, with three times the random moves, found a lower state in HSE06 for 5 of them, by 0.2 to 0.5 eV, and at 7 of 183 stable charges.", "definitions": "The two parts are nearest neighbours of their kinds of site, except where an atom has left its site and joins them, and an interstitial lies beside its partner or on an atom beside it. A binding energy is the separate parts' energy less the pair's, so it's positive where they attract. At a fixed charge the parts share it in the cheapest way that their counted states allow, which may leave a hole (h⁺) or an electron (e⁻) to the crystal. At a given Fermi level each has its own stable charge, and electrons come and go at that level. A neutral defect is the lowest of its neutral state and its charged ones with their carriers given to the crystal, at the band's edge or self-trapped. Each charge has the lowest sites, shape and spin that were found for it, so a level may join states on unlike sites. Levels are thermodynamic. Stable charges, structures and unlabelled values are HSE06's. A level at or just beyond an edge is of a localised state, and may lie inside the real gap, above all where HSE06's is too narrow. Another functional's values are for the same charges, from its own valence band, and may lie outside its own gap. They're left out where no such state was obtained in it, or its lowest isn't counted. A state isn't counted if a carrier has over 30% of its weight spread on the far half of the atoms, so shallow, hydrogen-like levels are missing, and such a donor or acceptor shows as charged across the gap. Nor is one in which the host breaks down at an extreme charge, by joining its anions with more holes than the parts bring or by further atoms leaving their sites, though most that have a milder charge's shape do count, as do most pairs with v_O at +2. Such states weren't searched in full. A state's energy is its cell's less the perfect cell's, with its electrons exchanged at the valence band's top and no reservoir for its atoms. Its nearest atoms are in Å from its middle. An atom's moment is the spin in its share of the cell, which can be a neighbour's dangling bond's. A small v is a vacancy.", "notes_with_values_in_HSE06_unless_they_name_another_method": ["Some of these results are doubtful; see the notes after them."], "band_gap_eV": {"HSE06": 8.11, "PBE0": 8.86, "r2SCAN": 7.14}, "binding_energies": {"at_fixed_charge": [{"reaction": "C_Al(+2) + Ca_Al(+1) → C_Al–Ca_Al(+3)", "binding_eV": {"HSE06": 0.71, "PBE0": 0.71, "r2SCAN": 0.59, "r2SCAN_in_the_large_cell": 0.66}}, {"reaction": "C_Al(+1) + Ca_Al(+1) → C_Al–Ca_Al(+2)", "doubt": "Undecided, since in HSE06 it would move by +0.5 eV with the rearranged states that aren't counted.", "binding_eV": {"HSE06": 1.19, "PBE0": 1.19, "r2SCAN": 1.03, "r2SCAN_in_the_large_cell": 1.06}}, {"reaction": "C_Al(+1) + Ca_Al(0) → C_Al–Ca_Al(+1)", "binding_eV": {"HSE06": 1.17, "PBE0": 1.17, "r2SCAN": 1.08, "r2SCAN_in_the_large_cell": 1.09}}, {"reaction": "C_Al(+1) + Ca_Al(-1) → C_Al–Ca_Al(0)", "binding_eV": {"HSE06": 1.12, "PBE0": 1.12, "r2SCAN": 1.14, "r2SCAN_in_the_large_cell": 1.17}}, {"reaction": "C_Al(0) + Ca_Al(-1) → C_Al–Ca_Al(-1)", "binding_eV": {"HSE06": 0.62, "PBE0": 0.61, "r2SCAN": 0.6, "r2SCAN_in_the_large_cell": 0.61}}, {"reaction": "C_Al(-1) + Ca_Al(-1) → C_Al–Ca_Al(-2)", "binding_eV": {"HSE06": 0.25, "PBE0": 0.25, "r2SCAN": 0.35, "r2SCAN_in_the_large_cell": 0.38}}, {"reaction": "C_Al(-2) + Ca_Al(-1) → C_Al–Ca_Al(-3)", "binding_eV": {"HSE06": 0.14, "PBE0": 0.15, "r2SCAN": 0.14, "r2SCAN_in_the_large_cell": 0.21}}, {"reaction": "C_Al(-3) + Ca_Al(-1) → C_Al–Ca_Al(-4)", "doubt": "Undecided, since in HSE06 it would move by +0.4 eV with the rearranged states that aren't counted.", "binding_eV": {"HSE06": -0.9, "PBE0": -0.9, "r2SCAN": -1.0, "r2SCAN_in_the_large_cell": -0.95}}, {"reaction": "C_Al(-3) + Ca_Al(-1) + 2 e⁻ → C_Al–Ca_Al(-6)", "doubt": "Undecided, since in HSE06 it would move by +0.3 eV with the rearranged states that aren't counted.", "binding_eV": {"HSE06": 0.73}}], "by_fermi_level_in_HSE06": [{"fermi_level": "the valence band's top", "reaction": "C_Al(+3) + Ca_Al(+2) + 2 e⁻ → C_Al–Ca_Al(+3)", "doubt": "Undecided, since in HSE06 it would move by +1.3 eV with the rearranged states that aren't counted.", "binding_eV": {"HSE06": 0.21}}, {"fermi_level": "mid-gap", "reaction": "C_Al(+1) + Ca_Al(-1) → C_Al–Ca_Al(0)", "binding_eV": {"HSE06": 1.12}}, {"fermi_level": "the conduction band's bottom", "reaction": "C_Al(-3) + Ca_Al(-1) + 2 e⁻ → C_Al–Ca_Al(-6)", "doubt": "Undecided, since in HSE06 it would move by +0.3 eV with the rearranged states that aren't counted.", "binding_eV": {"HSE06": 0.73}}], "between_neutral_defects_in_HSE06": {"binding_eV": {"HSE06": 4.88}, "with_their_carriers_in_the_crystal": []}}, "stable_charges_in_HSE06": [3, 2, 1, 0, -1, -2, -3, -4, -6], "charge_transition_levels": [{"transition": "(+3/+2)", "above_valence_band_eV": {"HSE06": 0.12, "PBE0": 0.5, "r2SCAN": -0.45, "r2SCAN_in_the_large_cell": -0.37}, "below_conduction_band_in_HSE06_eV": 7.99}, {"transition": "(+2/+1)", "above_valence_band_eV": {"HSE06": 0.66, "PBE0": 1.04, "r2SCAN": 0.04, "r2SCAN_in_the_large_cell": 0.05}, "below_conduction_band_in_HSE06_eV": 7.45}, {"transition": "(+1/0)", "above_valence_band_eV": {"HSE06": 1.04, "PBE0": 1.42, "r2SCAN": 0.37, "r2SCAN_in_the_large_cell": 0.35}, "below_conduction_band_in_HSE06_eV": 7.07}, {"transition": "(0/-1)", "above_valence_band_eV": {"HSE06": 5.25, "PBE0": 5.64, "r2SCAN": 4.32, "r2SCAN_in_the_large_cell": 4.33}, "below_conduction_band_in_HSE06_eV": 2.86}, {"transition": "(-1/-2)", "above_valence_band_eV": {"HSE06": 5.4, "PBE0": 5.79, "r2SCAN": 4.55, "r2SCAN_in_the_large_cell": 4.52}, "below_conduction_band_in_HSE06_eV": 2.71}, {"transition": "(-2/-3)", "above_valence_band_eV": {"HSE06": 6.32, "PBE0": 6.7, "r2SCAN": 5.46, "r2SCAN_in_the_large_cell": 5.43}, "below_conduction_band_in_HSE06_eV": 1.79}, {"transition": "(-3/-4)", "above_valence_band_eV": {"HSE06": 7.0, "PBE0": 7.39, "r2SCAN": 6.3, "r2SCAN_in_the_large_cell": 6.32}, "below_conduction_band_in_HSE06_eV": 1.11}, {"transition": "(-4/-6)", "above_valence_band_eV": {"HSE06": 7.29, "PBE0": 7.68, "r2SCAN": 6.5, "r2SCAN_in_the_large_cell": 6.56}, "below_conduction_band_in_HSE06_eV": 0.81}], "levels_of_metastable_charges_between": [{"transition": "(-4/-5)", "above_valence_band_eV": {"HSE06": 7.5}, "below_conduction_band_in_HSE06_eV": 0.6}, {"transition": "(-5/-6)", "above_valence_band_eV": {"HSE06": 7.08}, "below_conduction_band_in_HSE06_eV": 1.03}], "parts_alone": {"C_Al": {"stable_charges_in_HSE06": [3, 2, 1, 0, -1, -3], "charge_transition_levels": [{"transition": "(+3/+2)", "above_valence_band_eV": {"HSE06": 0.26, "PBE0": 0.63, "r2SCAN": -0.33, "r2SCAN_in_the_large_cell": -0.34}, "below_conduction_band_in_HSE06_eV": 7.85}, {"transition": "(+2/+1)", "above_valence_band_eV": {"HSE06": 0.6, "PBE0": 0.98, "r2SCAN": 0.0, "r2SCAN_in_the_large_cell": 0.03}, "below_conduction_band_in_HSE06_eV": 7.51}, {"transition": "(+1/0)", "above_valence_band_eV": {"HSE06": 4.75, "PBE0": 5.13, "r2SCAN": 3.79, "r2SCAN_in_the_large_cell": 3.77}, "below_conduction_band_in_HSE06_eV": 3.36}, {"transition": "(0/-1)", "above_valence_band_eV": {"HSE06": 5.03, "PBE0": 5.42, "r2SCAN": 4.3, "r2SCAN_in_the_large_cell": 4.29}, "below_conduction_band_in_HSE06_eV": 3.08}, {"transition": "(-1/-3)", "above_valence_band_eV": {"HSE06": 6.09, "PBE0": 6.47, "r2SCAN": 5.21, "r2SCAN_in_the_large_cell": 5.21}, "below_conduction_band_in_HSE06_eV": 2.02}], "levels_of_metastable_charges_between": [{"transition": "(-1/-2)", "above_valence_band_eV": {"HSE06": 6.22, "PBE0": 6.6, "r2SCAN": 5.25, "r2SCAN_in_the_large_cell": 5.25}, "below_conduction_band_in_HSE06_eV": 1.89}, {"transition": "(-2/-3)", "above_valence_band_eV": {"HSE06": 5.96, "PBE0": 6.34, "r2SCAN": 5.16, "r2SCAN_in_the_large_cell": 5.16}, "below_conduction_band_in_HSE06_eV": 2.15}]}, "Ca_Al": {"stable_charges_in_HSE06": [2, 1, 0, -1], "charge_transition_levels": [{"transition": "(+2/+1)", "above_valence_band_eV": {"HSE06": 0.24, "PBE0": 0.63, "r2SCAN": -0.27, "r2SCAN_in_the_large_cell": -0.23}, "below_conduction_band_in_HSE06_eV": 7.86}, {"transition": "(+1/0)", "above_valence_band_eV": {"HSE06": 0.64, "PBE0": 1.02, "r2SCAN": 0.08, "r2SCAN_in_the_large_cell": 0.08}, "below_conduction_band_in_HSE06_eV": 7.47}, {"transition": "(0/-1)", "above_valence_band_eV": {"HSE06": 0.99, "PBE0": 1.37, "r2SCAN": 0.43, "r2SCAN_in_the_large_cell": 0.43}, "below_conduction_band_in_HSE06_eV": 7.12}]}}, "states": [{"method": "HSE06", "charge": 5, "stable_for_fermi_levels_eV": null, "net_spin_μB": 5, "structure": "One C lies 0.70 Å from a 6-fold site of Al, with 3 O at 1.26 to 1.31 Å. One Ca lies 0.30 Å from a 6-fold site of Al, with 7 O at 2.11 to 2.78 Å. Those two atoms are 3.05 Å apart. Of the host's other atoms, these have drawn apart: Al–O from 1.97 to 2.77 Å. Its largest moments, in μB, are 0.81 on O, 0.74 on O, 0.67 on O, 0.52 on O, 0.49 on O and 0.42 on O.", "energy_eV": {"HSE06": -983.436}, "of_which_Kumagai_Oba_correction_eV": 3.864}, {"method": "HSE06", "charge": 4, "stable_for_fermi_levels_eV": null, "net_spin_μB": 2, "structure": "One Ca lies 0.32 Å from a 6-fold site of Al, with 7 O at 2.10 to 2.85 Å. One C lies 0.70 Å from a 6-fold site of Al, with 3 O at 1.25 to 1.31 Å. Those two atoms are 3.06 Å apart. Of the host's other atoms, these have drawn apart: O–Al from 1.97 to 2.78 Å. Its largest moments, in μB, are 0.81 on O, 0.73 on O, 0.69 on O, -0.50 on O, -0.41 on O and 0.25 on O. With opposed moments it may be a broken-symmetry stand-in, in which case the true spin state and the gaps to other spins may differ.", "energy_eV": {"HSE06": -984.153}, "of_which_Kumagai_Oba_correction_eV": 2.533}, {"method": "HSE06", "charge": 3, "stable_for_fermi_levels_eV": [0.0, 0.12], "net_spin_μB": 3, "structure": "One C lies 0.72 Å from a 6-fold site of Al, with 3 O at 1.26 to 1.31 Å. One Ca lies 0.32 Å from a 6-fold site of Al, with 7 O at 2.10 to 2.86 Å. Those two atoms are 3.04 Å apart. Of the host's other atoms, these have drawn apart: O–Al from 1.97 to 2.81 Å. Its largest moments, in μB, are 0.79 on O, 0.71 on O, 0.48 on O, 0.44 on O and 0.22 on O.", "energy_eV": {"HSE06": -984.3}, "of_which_Kumagai_Oba_correction_eV": 1.482, "nearest_atoms": ["C -1.32 -0.66 -0.35", "Ca 1.32 0.66 0.35", "O -0.10 -0.71 -0.64", "O -1.89 0.48 -0.20", "O -1.96 -1.79 -0.17", "O 0.15 2.28 -0.28", "O 3.36 0.98 -0.26", "O 1.98 -0.60 2.07", "O -0.28 0.77 2.00", "O 2.03 2.06 2.03", "O -2.60 -0.66 -2.50", "O -0.39 0.85 -2.56", "O -0.25 -2.00 -2.64", "O 5.13 2.13 -0.11", "O 0.35 -3.33 -4.48"], "next_state_found": {"method": "HSE06", "higher_by_eV": {"HSE06": 0.0}, "net_spin_μB": 1, "structure": "One C lies 0.72 Å from a 6-fold site of Al, with 3 O at 1.26 to 1.31 Å. One Ca lies 0.32 Å from a 6-fold site of Al, with 7 O at 2.10 to 2.86 Å. Those two atoms are 3.04 Å apart. Of the host's other atoms, these have drawn apart: O–Al from 1.97 to 2.81 Å. Its largest moments, in μB, are 0.79 on O, 0.71 on O, -0.48 on O, -0.44 on O and 0.22 on O. With opposed moments it may be a broken-symmetry stand-in, in which case the true spin state and the gaps to other spins may differ."}}, {"method": "HSE06", "charge": 2, "stable_for_fermi_levels_eV": [0.12, 0.66], "net_spin_μB": 2, "structure": "One C lies 0.71 Å from a 6-fold site of Al, with 3 O at 1.26 to 1.31 Å. One Ca lies 0.31 Å from a 6-fold site of Al, with 7 O at 2.06 to 2.88 Å and 1 C at 2.99 Å. Those two atoms are 2.99 Å apart. Of the host's other atoms, these have drawn apart: O–Al from 1.97 to 2.85 Å. Its largest moments, in μB, are 0.79 on O, 0.70 on O and 0.23 on O.", "energy_eV": {"HSE06": -984.18}, "of_which_Kumagai_Oba_correction_eV": 0.695, "nearest_atoms": ["C -1.30 -0.65 -0.37", "Ca 1.30 0.65 0.37", "O -0.09 -0.70 -0.69", "O -1.85 0.50 -0.20", "O -1.93 -1.78 -0.17", "O 3.24 0.94 -0.24", "O 0.18 2.31 -0.28", "O 2.02 -0.60 2.09", "O -0.26 0.80 2.02", "O 2.07 2.07 2.03", "O -2.54 -0.63 -2.50", "O -0.33 0.87 -2.56", "O -0.20 -1.99 -2.66", "O 0.39 -3.31 -4.48"], "next_state_found": {"method": "HSE06", "higher_by_eV": {"HSE06": 0.11}, "net_spin_μB": 2, "structure": "One C lies 0.88 Å from a 6-fold site of Al, with 3 O at 1.28 to 1.29 Å. One Ca lies on a 6-fold site of Al, with 6 O at 2.09 to 2.35 Å. Those two atoms are 3.10 Å apart. Its largest moments, in μB, are 0.77 on O, 0.64 on O and 0.28 on O."}}, {"method": "HSE06", "charge": 1, "stable_for_fermi_levels_eV": [0.66, 1.04], "net_spin_μB": 1, "structure": "One Ca lies on a 6-fold site of Al, with 6 O at 2.08 to 2.34 Å. One C lies 0.93 Å from a 6-fold site of Al, with 3 O at 1.28 to 1.29 Å. Those two atoms are 3.07 Å apart. Its largest moments, in μB, are 0.66 on O and 0.24 on O.", "energy_eV": {"HSE06": -983.522}, "of_which_Kumagai_Oba_correction_eV": 0.192, "nearest_atoms": ["Ca 0.00 1.31 -0.81", "C 0.00 -1.31 0.81", "O 0.64 -0.20 0.86", "O 0.66 -2.42 0.78", "O -1.29 -1.30 0.83", "O -0.94 -0.39 -1.56", "O 1.94 1.60 -1.48", "O -1.03 3.03 -1.47", "O -1.50 1.52 0.87", "O 0.80 2.71 0.84", "O -0.82 -2.59 -1.57"], "next_state_found": {"method": "HSE06", "higher_by_eV": {"HSE06": 0.04}, "net_spin_μB": 1, "structure": "One Ca lies 0.32 Å from a 6-fold site of Al, with 6 O at 2.06 to 2.33 Å and 1 C at 2.98 Å. One C lies 0.78 Å from a 6-fold site of Al, with 3 O at 1.25 to 1.32 Å. Those two atoms are 2.98 Å apart. Of the host's other atoms, these have drawn apart: Al–O from 1.97 to 2.62 Å. Its largest moments, in μB, are 0.73 on O."}}, {"method": "HSE06", "charge": 0, "stable_for_fermi_levels_eV": [1.04, 5.25], "net_spin_μB": 0, "structure": "One Ca lies 0.30 Å from a 6-fold site of Al, with 6 O at 2.05 to 2.31 Å and 1 C at 2.99 Å. One C lies 0.83 Å from a 6-fold site of Al, with 3 O at 1.24 to 1.32 Å. Those two atoms are 2.99 Å apart.", "energy_eV": {"HSE06": -982.483}, "of_which_Kumagai_Oba_correction_eV": 0, "nearest_atoms": ["Ca 0.03 -1.47 0.29", "C -0.03 1.47 -0.29", "O 0.68 0.45 -0.38", "O -1.31 1.39 -0.21", "O 0.59 2.62 -0.20", "O 0.82 -3.27 -0.30", "O -1.95 -1.30 -0.33", "O 1.51 -1.41 2.01", "O -0.77 -2.82 1.98", "O -0.84 -0.15 1.98"], "next_state_found": {"method": "HSE06", "higher_by_eV": {"HSE06": 0.4}, "net_spin_μB": 0, "structure": "One C lies 0.85 Å from a 6-fold site of Al, with 3 O at 1.27 to 1.30 Å. One Ca lies on a 6-fold site of Al, with 6 O at 2.05 to 2.41 Å. Those two atoms are 3.22 Å apart."}}, {"method": "HSE06", "charge": -1, "stable_for_fermi_levels_eV": [5.25, 5.4], "net_spin_μB": 1, "structure": "One Ca lies 0.36 Å from a 6-fold site of Al, with 6 O at 2.06 to 2.38 Å. One C lies 0.83 Å from a 6-fold site of Al, with 3 O at 1.34 to 1.43 Å. Those two atoms are 3.18 Å apart. Its largest moments, in μB, are 0.69 on C.", "energy_eV": {"HSE06": -977.234}, "of_which_Kumagai_Oba_correction_eV": 0.137, "nearest_atoms": ["Ca -0.40 1.40 -0.65", "C 0.40 -1.40 0.65", "O 0.72 -0.28 -0.01", "O 0.54 -2.58 0.02", "O 1.11 -1.30 1.89", "O -2.38 1.42 -0.10", "O 0.44 3.25 -0.10", "O -1.21 0.21 -2.40", "O 1.15 1.45 -2.38", "O -1.14 2.85 -2.38", "Al 2.11 0.21 1.16", "O -1.17 -2.57 2.17"], "next_state_found": {"method": "HSE06", "higher_by_eV": {"HSE06": 0.05}, "net_spin_μB": 1, "structure": "One C lies between the sites, with 3 O at 1.33 to 1.40 Å and 1 Ca at 2.89 Å. One Ca lies 0.30 Å from a 6-fold site of Al, with 6 O at 2.06 to 2.32 Å and 1 C at 2.89 Å. A 6-fold site of Al is empty, 1.10 Å from the C and 3.07 Å from the Ca. Those two atoms are 2.89 Å apart. Its largest moments, in μB, are 0.65 on C."}}, {"method": "HSE06", "charge": -2, "stable_for_fermi_levels_eV": [5.4, 6.32], "net_spin_μB": 0, "structure": "One Ca lies 0.33 Å from a 6-fold site of Al, with 6 O at 2.06 to 2.35 Å and 1 C at 2.80 Å. One C lies between the sites, with 2 O at 1.30 to 1.37 Å, 1 Al at 2.24 Å and 1 Ca at 2.80 Å. A 6-fold site of Al is empty, 2.99 Å from the Ca and 1.48 Å from the C. Those two atoms are 2.80 Å apart.", "energy_eV": {"HSE06": -971.836}, "of_which_Kumagai_Oba_correction_eV": 0.571, "nearest_atoms": ["Ca -0.13 1.81 -0.43", "C 0.27 -0.96 -0.49", "O 0.91 0.02 0.09", "O 0.66 -2.19 -0.03", "O -1.94 -0.71 0.04", "O -2.12 1.78 0.13", "O -0.90 0.50 2.31", "O 0.72 3.63 0.12", "O -0.90 -2.18 2.36", "O 1.45 -0.87 2.41", "O 1.71 -0.96 -2.18", "Al -0.14 -0.84 -2.69", "O -1.02 0.65 -2.20", "O 1.42 1.83 -2.15", "O -0.86 3.24 -2.16", "Al -0.13 -0.84 3.37", "O -1.10 -2.32 -2.13", "Al 2.42 -2.25 -0.84"], "next_state_found": {"method": "HSE06", "higher_by_eV": {"HSE06": 0.17}, "net_spin_μB": 0, "structure": "One Ca lies 0.40 Å from a 6-fold site of Al, with 6 O at 2.06 to 2.40 Å and 1 C at 2.97 Å. One C lies 0.61 Å from a 6-fold site of Al, with 2 O at 1.35 to 1.36 Å and 1 Ca at 2.97 Å. Those two atoms are 2.97 Å apart."}}, {"method": "HSE06", "charge": -3, "stable_for_fermi_levels_eV": [6.32, 7.0], "net_spin_μB": 1, "structure": "One Ca lies 0.39 Å from a 6-fold site of Al, with 6 O at 2.06 to 2.40 Å and 1 C at 2.75 Å. One C lies between the sites, with 2 O at 1.40 to 1.46 Å, 1 Al at 2.04 Å and 1 Ca at 2.75 Å. A 6-fold site of Al is empty, 2.93 Å from the Ca and 1.33 Å from the C. Those two atoms are 2.75 Å apart. Its largest moments, in μB, are 0.72 on C.", "energy_eV": {"HSE06": -965.518}, "of_which_Kumagai_Oba_correction_eV": 1.334, "nearest_atoms": ["Ca -0.13 1.78 -0.45", "C 0.24 -0.95 -0.41", "O 1.09 0.10 -0.01", "O 0.75 -2.26 -0.05", "Al -0.09 -0.83 -2.42", "O -2.12 1.79 0.07", "O -0.88 0.52 2.23", "O -0.89 -2.16 2.30", "O 0.74 3.63 0.06", "O 1.47 -0.86 2.34", "O -2.11 -0.69 0.00", "O -1.02 0.66 -2.24", "O 1.43 1.85 -2.20", "O 1.76 -0.96 -2.25", "O -0.85 3.24 -2.21", "Al -0.11 -0.82 3.29", "Al 2.43 -2.23 -0.89", "O -1.09 -2.31 -2.17"], "next_state_found": {"method": "HSE06", "higher_by_eV": {"HSE06": 0.51}, "net_spin_μB": 1, "structure": "One C lies 0.80 Å from a 4-fold site of O, with 1 O at 1.24 Å and 1 Al at 1.97 Å. One Ca lies 0.40 Å from a 6-fold site of Al, with 7 O at 2.07 to 2.49 Å. A 6-fold site of Al is empty, 1.14 Å from the C and 3.46 Å from the Ca. Those two atoms are 3.37 Å apart. Of the host's other atoms, these have drawn apart: Al–O from 1.97 to 2.76 Å. Its largest moments, in μB, are 0.68 on C and 0.13 on O."}}, {"method": "HSE06", "charge": -4, "stable_for_fermi_levels_eV": [7.0, 7.29], "net_spin_μB": 0, "structure": "One O lies between the sites, with 1 C at 1.26 Å, 4 Al at 2.09 to 2.63 Å, 5 O at 2.24 to 2.69 Å and 1 Ca at 2.31 Å. One C lies on a 4-fold site of O, with 1 O at 1.26 Å and 2 Al at 1.93 to 1.97 Å. One Ca lies 0.31 Å from a 6-fold site of Al, with 7 O at 2.00 to 2.38 Å. A 6-fold site of Al is empty, 1.63 Å from the O, 1.86 Å from the C and 2.96 Å from the Ca.", "energy_eV": {"HSE06": -958.518}, "of_which_Kumagai_Oba_correction_eV": 2.58, "nearest_atoms": ["O 0.17 0.31 0.49", "C 1.10 0.80 -0.21", "Ca -0.63 -1.85 0.57", "Al 1.77 2.29 0.83", "Al 1.69 -0.63 -1.44", "O -1.98 -0.50 -0.02", "O -1.43 2.43 0.04", "O 0.15 2.05 -2.26", "O 1.37 -1.89 -0.05", "Al 1.78 -0.69 1.38", "O -1.50 -3.71 -0.06", "O 0.12 -0.66 -2.30", "O -2.22 0.76 -2.34", "O 0.25 -0.79 2.44", "O -2.20 -1.97 2.28", "O 0.09 -3.37 2.27", "Al -0.65 0.72 -3.27", "O 0.29 2.20 2.22", "Al -0.62 0.74 2.92"], "next_state_found": {"method": "HSE06", "higher_by_eV": {"HSE06": 0.3}, "net_spin_μB": 2, "structure": "One O lies 0.97 Å from a 6-fold site of Al, with 1 C at 1.24 Å, 6 O at 2.26 to 2.77 Å, 1 Ca at 2.52 Å and 3 Al at 2.65 to 2.71 Å. One C lies on a 4-fold site of O, with 1 O at 1.24 Å and 3 Al at 1.93 to 2.03 Å. One Ca lies 0.36 Å from a 6-fold site of Al, with 7 O at 1.98 to 2.52 Å. Its largest moments, in μB, are 0.74 on O, 0.73 on C, 0.10 on Al and 0.10 on Al."}}, {"method": "HSE06", "charge": -5, "stable_for_fermi_levels_eV": null, "net_spin_μB": 1, "structure": "One C lies on a 4-fold site of O, with 1 O at 1.37 Å and 3 Al at 1.92 to 2.01 Å. One Ca lies 0.37 Å from a 6-fold site of Al, with 7 O at 1.99 to 2.69 Å. One O lies between the sites, with 1 C at 1.37 Å and 2 Al at 1.73 to 1.93 Å. A 6-fold site of Al is empty, 3.55 Å from the C, 2.89 Å from the Ca and 2.82 Å from the O. Of the host's other atoms, these have drawn apart: Al–O from 1.97 to 2.60 Å. Its largest moments, in μB, are 0.53 on C and 0.22 on O.", "energy_eV": {"HSE06": -951.014}, "of_which_Kumagai_Oba_correction_eV": 3.896}, {"method": "HSE06", "charge": -6, "stable_for_fermi_levels_eV": [7.29, 8.11], "net_spin_μB": 0, "structure": "One O lies between the sites, with 1 C at 1.52 Å, 2 Al at 1.82 to 1.86 Å, 2 O at 2.15 to 2.32 Å and 1 Ca at 2.17 Å. One Ca lies on a 6-fold site of Al, with 6 O at 2.05 to 2.33 Å and 1 C at 2.32 Å. One C lies 0.30 Å from a 4-fold site of O, with 1 O at 1.52 Å, 3 Al at 1.87 to 1.95 Å and 1 Ca at 2.32 Å. A 6-fold site of Al is empty, 5.45 Å from the O, 3.35 Å from the Ca and 5.53 Å from the C.", "energy_eV": {"HSE06": -943.936}, "of_which_Kumagai_Oba_correction_eV": 5.494, "nearest_atoms": ["O -1.73 0.79 -0.58", "Ca 0.04 -0.28 0.09", "C -0.66 1.18 -1.58", "Al -2.44 1.05 -2.23", "Al -2.28 1.06 1.17", "Al 0.06 2.58 -0.57", "Al -0.06 -0.32 -2.66", "O 4.11 -1.86 2.95", "O 1.56 -0.02 2.94", "O 0.96 -2.04 0.61", "O 1.32 -3.23 2.98", "O 0.86 1.50 0.85", "O 3.11 -0.35 0.62", "O -1.92 -0.68 0.99", "O 3.22 -3.08 0.54", "O 1.60 -0.47 -1.56", "O -3.48 -0.43 -1.49", "O -0.89 -1.67 -1.54", "O -1.44 2.67 0.85", "Al 2.38 -1.74 -0.41", "O -3.20 2.63 -1.48", "Al -2.41 -1.69 -0.52", "O 0.93 1.05 -3.62"]}], "search": {"charges_tried": [-8, -7, -6, -5, -4, -3, -2, -1, 0, 1, 2, 3, 4, 5, 6], "r2SCAN_relaxations_in_the_small_cell": 1096, "r2SCAN_relaxations_in_the_main_cell": 113, "HSE06_relaxations": 63}, "host_crystal": {"lattice": "relaxed in r²SCAN", "primitive_cell_Å": ["-4.7587 0.0000 0.0000", "2.3794 -4.1212 0.0000", "-2.3794 1.3737 4.3315"], "atoms_Å": ["Al -4.7587 0.0000 1.9243", "Al 0.0000 -2.7474 2.4072", "Al -2.3794 -1.3737 0.2415", "Al -2.3794 -1.3737 4.0901", "O -3.3008 0.0000 3.2487", "O -1.4579 -2.7474 1.0829", "O -3.1083 -2.8586 3.2487", "O -1.6504 0.1112 1.0829", "O -0.7289 -1.2626 3.2487", "O -4.0298 -1.4849 1.0829"], "static_permittivity_in_r2SCAN_xx_yy_zz": [9.3, 9.3, 11.3], "supercells": {"small": {"atoms": 80, "nearest_image_Å": 9.5}, "main": {"atoms": 190, "nearest_image_Å": 12.7, "matrix": [[-2, -3, -1], [0, 2, -1], [3, 0, -1]], "k_point": [0.23, -0.23, -0.25]}, "large": {"atoms": 380, "nearest_image_Å": 16.1}}}, "notes_on_the_results": {"notes_with_values_in_HSE06_unless_they_name_another_method": ["C_Al–Ca_Al(+3) has another spin within 0.1 eV, so its spin is undecided.", "C_Al–Ca_Al(-4) has rearranged so that the C lies 0.28 Å from a site of O, so its binding and levels aren't those of a plain pair on nearest sites.", "C_Al–Ca_Al(-4) has more of the host's atoms off their sites than at 0, so its further carriers may be held by the rearranged host as much as by the defect.", "C_Al–Ca_Al(-4) has a charge correction of 2.6 eV, so its energy is less sure.", "C_Al–Ca_Al(-6) is metastable: in r²SCAN the same atoms are 0.46 eV lower as another defect, which isn't counted and wasn't itself searched. There: One C lies on a 4-fold site of O, with 1 O at 1.50 Å and 4 Al at 1.88 to 2.12 Å. One Ca lies 0.39 Å from a 6-fold site of Al, with 7 O at 1.99 to 2.63 Å. One O lies between the sites, with 1 C at 1.50 Å and 2 Al at 1.71 to 1.77 Å. A 6-fold site of Al is empty, 3.53 Å from the C, 2.87 Å from the Ca and 2.76 Å from the O. Of the host's other atoms, these have drawn apart: Al–O from 1.97 to 2.57 Å.", "C_Al–Ca_Al(-6) is metastable: in HSE06 the same atoms are 0.52 eV lower as another defect, which isn't counted and wasn't itself searched. There: One C lies on a 4-fold site of O, with 1 O at 1.48 Å and 4 Al at 1.88 to 2.16 Å. One Ca lies 0.38 Å from a 6-fold site of Al, with 7 O at 2.00 to 2.65 Å. One O lies between the sites, with 1 C at 1.48 Å and 2 Al at 1.71 to 1.77 Å. A 6-fold site of Al is empty, 3.54 Å from the C, 2.88 Å from the Ca and 2.78 Å from the O. Of the host's other atoms, these have drawn apart: Al–O from 1.97 to 2.60 Å.", "C_Al–Ca_Al(-6) has rearranged so that the C lies 0.30 Å from a site of O, so its binding and levels aren't those of a plain pair on nearest sites.", "C_Al–Ca_Al(-6) has more of the host's atoms off their sites than at 0, so its further carriers may be held by the rearranged host as much as by the defect.", "C_Al–Ca_Al(-6) has a charge correction of 5.5 eV, so its energy is less sure.", "C_Al–Ca_Al(-6) fits a point charge poorly, so its correction may be off by 0.4 eV, by a rough estimate.", "C_Al–Ca_Al(-5) has a state in which atoms of the host have left their sites, which isn't counted, whether the host or a guest holds the further electrons. It would lie under the more positive charges for a Fermi level above 6.75 eV.", "C_Al–Ca_Al(-4) has a state in which atoms of the host have left their sites, which isn't counted, whether the host or a guest holds the further electrons. It would lie under the more positive charges for a Fermi level above 6.64 eV. The state that is given lies 0.36 eV above it.", "C_Al–Ca_Al(+2) has a state in which atoms of the host have joined or left their sites, which isn't counted, whether the host or a guest holds the further holes. It would lie under the less positive charges for a Fermi level below 1.11 eV. The state that is given lies 0.52 eV above it.", "C_Al–Ca_Al(+4) has a state in which atoms of the host have joined or left their sites, which isn't counted, whether the host or a guest holds the further holes. It would lie under the less positive charges for a Fermi level below 0.70 eV.", "C_Al(-2) has more of the host's atoms off their sites than at +1, so its further carriers may be held by the rearranged host as much as by the defect.", "C_Al(-3) has another spin within 0.1 eV, so its spin is undecided.", "C_Al(-3) has more of the host's atoms off their sites than at +1, so its further carriers may be held by the rearranged host as much as by the defect.", "C_Al(-5) has a state in which atoms of the host have left their sites, which isn't counted, whether the host or a guest holds the further electrons. It would lie under the more positive charges for a Fermi level above 6.60 eV.", "C_Al(-4) has a state in which atoms of the host have left their sites, which isn't counted, whether the host or a guest holds the further electrons. It would lie under the more positive charges for a Fermi level above 6.11 eV.", "Ca_Al(+2) has another spin within 0.1 eV, so its spin is undecided."]}, "run_times": ["search of many r²SCAN relaxations, four at a time, in the small cell, 18 runs (80 atoms): 514 to 2,502 s each on 16 vCPUs (AMD EPYC, Intel Xeon).", "r²SCAN relaxation, in the main cell, 115 runs: 32 to 318 s each on 8 vCPUs (AMD EPYC, Intel Xeon).", "HSE06 band edges, in the primitive cell (10 atoms): 9 s on 32 vCPUs (AMD EPYC).", "r²SCAN band edges, in the primitive cell, 2 runs (10 atoms): 8 to 29 s each on 32 vCPUs (AMD EPYC).", "HSE06 relaxation, in the main cell, 64 runs: 5 to 16 s each on one H100.", "r²SCAN relaxation, in the large cell: 32 s on 32 vCPUs (AMD EPYC).", "r²SCAN relaxation, in the large cell, 10 runs: 6 to 12 s each on one H100.", "PBE0 relaxation, in the main cell, 11 runs: 5 to 9 s each on one H100.", "PBE0 band edges, in the primitive cell (10 atoms): 10 s on 32 vCPUs (AMD EPYC)."]}